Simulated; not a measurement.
{"formula": "HfP2S6", "space_group": "Fdd2", "property": "point defect", "of": {"defect": "Cl on S's site", "site": ["S", "16b", 0.012, 0.2726, 0.331]}, "method": {"name": "DD-RSH-CAM supercell at one k-point, with the atoms held where r²SCAN+rVV10 left them after a search in PBEsol, and corrected for its size", "program": "VASP 6.6.1, with our DFT code for the band gap and the permittivities, and pydefect 0.10.1 for the correction", "known_error": "Seventeen donors' levels were 0.19 eV from measured ones on average, but the six deeper than 0.1 eV were 0.4 off and the worst 1.7."}, "notes": ["VASP then ran DD-RSH-CAM on four of the defect's structures and on the perfect cell, with the atoms held. Those are the states that were stable in r²SCAN or might become so, and the hybrid hasn't tested any other charge. The valence-band top is the perfect cell's highest level, moved by r²SCAN's step from its k-point to the true top, and the gap of 4.0 eV is DD-RSH-CAM's by our DFT code. These values leave out spin–orbit coupling, which hardly changes the ground state's gap. DD-RSH-CAM's share of exact exchange falls from 100% at short range to 21% at long range, which is the inverse of the crystal's electronic permittivity, and is half way between at 0.4 Å. Where a band edge is made of d levels whose shell isn't full, DD-RSH-CAM's gap can be far too wide: by 1 to 3 eV in the monoxides from MnO to NiO (Liu et al., 2020, J. Phys.: Condens. Matter 32, 015502). In our tests it is 0.7 eV too wide in TiO₂, whose shell is empty, and in LiCoO₂, whose cobalt has no moment, it is 6.5 eV where HSE06 gives 4.2.", "Only the nearest neighbours are listed, so longer bonds may be left out.", "The remaining notes are on the crystal's structure and ground state.", "The gap in r²SCAN+rVV10 is typically 20 to 30% too narrow, by our tests."], "caution": "Some of these results are doubtful; see the notes after them.", "structure": {"cell": {"a": 7.678, "b": 11.352, "c": 21.563}, "sites": [["Hf", "8a", 0, 0, 0], ["P", "16b", 0.1121, 0.0615, 0.1615], ["S", "16b", 0.0137, 0.2226, 0.9858], ["S", "16b", 0.0091, 0.2254, 0.1694], ["S", "16b", 0.012, 0.2726, 0.331]], "relaxed_in": "r²SCAN+rVV10", "starting_structure": "a calculated one from the Materials Project"}, "values": {"host_band_gap_eV": 4.01, "stable_charges": [1, -1], "transition_levels": [{"charges": "+1/-1", "above_valence_band_eV": 1.95, "below_conduction_band_eV": 2.06}]}, "ground_state": {"method": "r²SCAN+rVV10", "program": "our DFT code", "energy_above_hull_meV_per_atom": 0, "magnetic_order": "none"}, "notes_on_the_results": {"notes": ["Charges from +1 to −1 were calculated, in a supercell of 54 atoms whose images lie 11.4 Å apart. There, at one mean-value k-point, away from Γ, VASP relaxed eleven defect structures with PBEsol, and then, with r²SCAN+rVV10, the best at each charge that the defect held. A relaxation stops, often at its first step in the second functional, once it is predicted to gain under 4 meV more in the first or 8 meV in the second, and that gain is counted. One that runs out of steps may have up to 50 meV left. The size correction (after Kumagai and Oba) uses a static permittivity of 5.4 to 10.0 by axis. Of three sites it is on the one that is lowest at a charge of +1, by 0.08 and 0.09 eV in PBEsol. Its other charges were started only there, and on another site its levels may differ.", "As the Fermi level rises through the gap, the defect's charge goes from +1 to −1. (+1/−1) lies 1.95 eV above the valence-band top and 2.06 eV below the conduction-band bottom. It takes more than one electron at once (negative U), and there the charge 0 lies 0.33 eV higher.", "Counting from the valence-band top, the study from r²SCAN+rVV10's energies, in HSE06's gap of 3.2 eV, has (+1/−1) at 1.49 eV. That puts (+1/−1) 1.76 eV below HSE06's conduction-band bottom.", "At a charge of +1, it has 1 P at 2.20 Å and 1 Hf at 2.64 Å, where S had 1 P at 2.03 Å and 1 Hf at 2.54 Å. At a charge of −1, it has 1 Hf at 2.36 Å, where S had 1 P at 2.03 Å and 1 Hf at 2.54 Å (of which 1 P is now 3.01 Å away), and lies 1.6 Å off the site, and one S atom has moved 0.9 Å towards the defect's site.", "At a charge of −1 at least one starting structure didn't settle, or rearranged the whole cell, and is left out.", "Another form of this crystal is 4 meV per atom lower, so this one may be unstable to a distortion that this supercell can't hold."]}, "run_times": {"this_property": ["Our DFT code, r²SCAN DFPT permittivity and Born charges with their ground state (18 atoms, 32 k-points, further k-points of its own for the field's response): 76 s on 4 vCPUs (Intel Xeon Platinum 8488C).", "Our DFT code, RPA@r²SCAN dielectric matrix at one q-point with its ground state (18 atoms, 2 k-points, 1,960 empty bands, 150 eV screening cutoff): 80 s on 16 vCPUs (AMD EPYC).", "Our DFT code, DD-RSH-CAM single point (18 atoms, 24 k-points): 3.2 min on 16 vCPUs (AMD EPYC).", "Our DFT code, DD-RSH-CAM's screened stand-in single point with band energies (18 atoms, 24 k-points, bands at 4 k-points): 3.9 min on 16 vCPUs (AMD EPYC).", "Our DFT code, r²SCAN single point, 2 runs (18 atoms): 12 s (24 k-points) and 31 s (96 k-points) on 4 vCPUs (AMD EPYC).", "Our DFT code, r²SCAN single point with band energies, 2 runs (18 atoms, 24 k-points): 13 s (bands at 31 k-points) and 16 s (bands at 54 k-points) on 16 vCPUs (AMD EPYC).", "Our DFT code, r²SCAN single point with band energies, 2 runs (18 atoms): 20 s (24 k-points, bands at 10 k-points) and 27 s (63 k-points, bands at 4 k-points) on 4 vCPUs (AMD EPYC).", "Our DFT code, HSE06 single point with band energies (18 atoms, 24 k-points, bands at 4 k-points): 3.0 min on 16 vCPUs (AMD EPYC).", "Our DFT code, r²SCAN DFPT Γ-point phonons, permittivity and Born charges with their ground state (18 atoms, 32 k-points, further k-points of its own for the field's response): 75 s on 16 vCPUs (AMD EPYC).", "pydefect, finite-size charge corrections, 38 runs: 2 to 5 s each on 4 vCPUs, summing to 1.9 min.", "Its runs, timed or not, include those on the perfect crystal, and the semilocal search for the defect's structures."]}}